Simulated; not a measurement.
{"formula": "CdZnTe2", "space_group": "P3m1", "property": "point defect", "of": {"defect": "Te on Cd's site"}, "method": {"name": "HSE06 supercell at one k-point, with the atoms held where r²SCAN+rVV10 left them after a search in PBEsol, and corrected for its size", "program": "VASP 6.6.1, with our DFT code for the band gap and the permittivities, and pydefect 0.10.1 for the correction"}, "notes": ["Charges from +4 to −2 were calculated, in a supercell of 48 atoms whose images lie 11.5 Å apart. There, at one mean-value k-point, away from Γ, VASP relaxed 29 defect structures with PBEsol, and then, with r²SCAN+rVV10, the best at each charge that the defect held. A relaxation stops, often at its first step in the second functional, once it is predicted to gain under 4 meV more in the first or 8 meV in the second, and that gain is counted. One that runs out of steps may have up to 50 meV left. The size correction (after Kumagai and Oba) uses a static permittivity of 10.1 to 10.5 by axis.", "Only the nearest neighbours are listed, so longer bonds may be left out.", "The remaining notes are on the crystal's structure and ground state.", "The gap in r²SCAN+rVV10 is typically 20 to 30% too narrow, by our tests.", "With spin–orbit coupling a gap in r²SCAN+rVV10 is usually too narrow, so it needn't be nearer the real one than the gap without."], "caution": "Some of these results are doubtful; see the notes after them.", "structure": {"cell": {"a": 4.434, "c": 7.355}, "sites": [["Cd", "1a", 0, 0, 0], ["Zn", "1b", "1/3", "2/3", 0.4924], ["Te", "1a", 0, 0, 0.3819], ["Te", "1b", "1/3", "2/3", 0.8508]], "relaxed_in": "r²SCAN+rVV10", "starting_structure": "a calculated one from the Alexandria database"}, "values": {"host_band_gap_eV": 1.69, "stable_charges": [2, 1, 0, -2], "transition_levels": [{"charges": "+2/+1", "above_valence_band_eV": 0.16, "below_conduction_band_eV": 1.53}, {"charges": "+1/0", "above_valence_band_eV": 0.42, "below_conduction_band_eV": 1.26}, {"charges": "0/-2", "above_valence_band_eV": 1.23, "below_conduction_band_eV": 0.46}]}, "ground_state": {"method": "r²SCAN+rVV10", "program": "our DFT code", "energy_above_hull_meV_per_atom": 25, "magnetic_order": "none"}, "notes_on_the_results": {"notes": ["VASP then ran HSE06 on five of the defect's structures and on the perfect cell, with the atoms held. Those are the states that were stable in r²SCAN or might become so, and the hybrid hasn't tested any other charge. The valence-band top is the perfect cell's highest level, moved by r²SCAN's step from its k-point to the true top, and the gap of 1.7 eV is HSE06's by our DFT code. These values leave out spin–orbit coupling, which narrows the ground state's gap by 0.27 eV.", "As the Fermi level rises through the gap, the defect's charge goes from +2 to +1, then 0, then −2. (+2/+1) lies 0.16 eV above the valence-band top and 1.53 eV below the conduction-band bottom. (+1/0) lies 0.42 eV above the valence-band top and 1.26 eV below the conduction-band bottom. (0/−2) lies 1.23 eV above the valence-band top and 0.46 eV below the conduction-band bottom. It takes more than one electron at once (negative U), and there the charge −1 lies 0.17 eV higher.", "Counting from the valence-band top, the study from r²SCAN+rVV10's energies, in the same gap, has (+2/+1) at 0.10 eV; (+1/0) at 0.45 eV; (0/−2) at 1.14 eV.", "At a charge of +2, it has 4 Te at 2.87 to 3.10 Å, where Cd had 4 Te at 2.79 Å. At a charge of +1, with one unpaired electron and 84% of the atoms' spin on two Te, it has 4 Te at 2.87 to 3.28 Å, where Cd had 4 Te at 2.79 Å, and lies 0.7 Å off the site. At a charge of 0, it has 3 Te at 2.89 to 2.96 Å, where Cd had 4 Te at 2.79 Å (of which 1 Te is now 3.56 Å away), and lies 1.0 Å off the site. At a charge of −2, it has 1 Zn at 2.60 Å and 2 Te at 2.73 to 3.15 Å, where Cd had 4 Te at 2.79 Å (of which 2 Te are now 3.79 Å away), and lies 1.8 Å off the site, and one Te atom has moved 1.2 Å away from the defect's site.", "That near the valence-band top, and at so high a charge, (+2/+1) may not lie in the gap at all, given the error of the correction for the cell's size.", "The remaining notes are on the crystal's structure and ground state.", "Another structure of this formula, one from the Materials Project in space group I-42d, lies 22 meV per atom below the crystal."], "on_the_method": {"known_error": "This sort of defect wasn't checked systematically, but donors' levels deeper than 0.1 eV were 0.3 eV from measured ones on average, and anion vacancies' 0.5 eV."}}, "run_times": {"this_property": ["Our DFT code, r²SCAN single point, 2 runs (4 atoms): 3 s (75 k-points) and 6 s (375 k-points) on 4 vCPUs (AMD EPYC).", "Our DFT code, r²SCAN single point with band energies, 2 runs (4 atoms, 75 k-points): 4 s (bands at 7 k-points) and 7 s (bands at 68 k-points) on 4 vCPUs (AMD EPYC).", "Our DFT code, HSE06 single point (4 atoms, 144 k-points): 20 s on 16 vCPUs (AMD EPYC).", "Our DFT code, r²SCAN single point with band energies (4 atoms, 196 k-points, bands at 4 k-points): 6 s on 4 vCPUs (AMD EPYC).", "Our DFT code, r²SCAN DFPT Γ-point phonons, permittivity and Born charges with their ground state (4 atoms, 240 k-points, 756-point k-mesh for the density and further k-points of its own for the field's response): 38 s on 16 vCPUs (AMD EPYC).", "pydefect, finite-size charge corrections, 31 runs: 2 to 3 s each on 4 vCPUs (AMD EPYC), summing to 71 s.", "Its runs, timed or not, include those on the perfect crystal, and the semilocal search for the defect's structures."]}}